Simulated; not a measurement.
{"formula": "C10H8F6N8O", "space_group": "Cc", "property": "effective masses", "method": {"name": "r²SCAN+rVV10 without spin–orbit coupling or phonons, as the bare bands' conductivity masses, averaged over each edge's carriers at 300 K", "program": "The DFT code and BoltzTraP2 26.3.1"}, "notes": ["A carrier's mass is the harmonic mean over directions.", "The distance to the next band is the least at one k-point, among the states within 0.1 eV of the edge.", "A density-of-states mass gives the effective density of states at 300 K, and can lie under the conductivity mass where a band isn't parabolic.", "Values are capped at 50 mₑ. A heavier mass is only rough, and the interpolation's noise can make it far too light.", "Coordinates of k are in the reciprocal axes of the conventional cell.", "The remaining notes are on the crystal's structure and ground state.", "In a crystal of molecules, the gap in r²SCAN+rVV10 was typically 35 to 45% narrower than by G₀W₀ in our tests."], "caution": "The crystal's structure or ground state is in some doubt; see the notes after the results.", "values": {"electron_mass_mₑ": 11, "electron_masses_by_direction_mₑ": {"along a": 3.8, "along b": "over 50", "normal to the ab plane": "over 50"}, "electron_density_of_states_mass_mₑ": 11, "effective_density_of_conduction_states_at_300_K_per_cm3": 9.5e+20, "conduction_bottom_at": "zone-boundary point k = (0.5, 0.5, 0)", "distance_to_the_next_conduction_band_eV": 0.0, "hole_mass_mₑ": 31, "hole_masses_by_direction_mₑ": {"at 19° from the normal to the bc plane": 16, "at 19° from c": 31, "along b": "over 50"}, "hole_density_of_states_mass_mₑ": 14, "effective_density_of_valence_states_at_300_K_per_cm3": 1.2e+21, "valence_top_at": "zone-boundary point k = (0.5, 0.5, −0.5)", "distance_to_the_next_valence_band_eV": 0.0}, "structure": {"cell": {"a": 4.948, "b": 21.439, "c": 12.326, "beta": 91.82}, "sites": [["C", "4a", 0, 0.0262, 0], ["C", "4a", 0.0885, 0.2909, 0.3117], ["C", "4a", 0.1395, 0.3959, 0.2645], ["C", "4a", 0.1086, 0.1272, 0.3396], ["C", "4a", 0.1423, 0.1947, 0.3112], ["C", "4a", 0.3484, 0.3808, 0.1988], ["C", "4a", 0.4464, 0.319, 0.1867], ["C", "4a", 0.4398, 0.4069, 0.5198], ["C", "4a", 0.4702, 0.309, 0.5208], ["C", "4a", 0.5358, 0.0394, 0.7742], ["H", "4a", 0.1604, 0.4934, 0.231], ["H", "4a", 0.1929, 0.2598, 0.9534], ["H", "4a", 0.1378, 0.3013, 0.6278], ["H", "4a", 0.3303, 0.0369, 0.7399], ["H", "4a", 0.3593, 0.1396, 0.8769], ["H", "4a", 0.4441, 0.4168, 0.1526], ["H", "4a", 0.4227, 0.2156, 0.5338], ["H", "4a", 0.5267, 0.0253, 0.8589], ["O", "4a", 0.135, 0.1998, 0.6333], ["N", "4a", 0.0865, 0.1405, 0.9776], ["N", "4a", 0.2966, 0.276, 0.2471], ["N", "4a", 0.2657, 0.3277, 0.5837], ["N", "4a", 0.2447, 0.3909, 0.5835], ["N", "4a", 0.3324, 0.2133, 0.2461], ["N", "4a", 0.4863, 0.2603, 0.8543], ["N", "4a", 0.5139, 0.1491, 0.8232], ["N", "4a", 0.5428, 0.2496, 0.5056], ["F", "4a", 0.207, 0.0902, 0.2633], ["F", "4a", 0.2414, 0.1138, 0.4341], ["F", "4a", 0.2191, 0.0064, 0.0579], ["F", "4a", 0.3476, 0.3866, 0.8522], ["F", "4a", 0.2924, 0.4896, 0.0261], ["F", "4a", 0.5509, 0.4844, 0.3949]], "relaxed_in": "r²SCAN+rVV10", "starting_structure": "a measured one from the Crystallography Open Database"}, "ground_state": {"method": "r²SCAN+rVV10", "program": "dft", "energy_above_hull_meV_per_atom": 219, "magnetic_order": "none"}, "notes_on_the_results": {"notes": ["The conduction band comes within 0.02 eV of its bottom at the zone-boundary point k = (0.5, 0.5, −0.5) too.", "Electrons, whose edge lies at the zone-boundary point k = (0.5, 0.5, 0): 3.80 mₑ along a, 72 along b and 690 normal to the ab plane, with a harmonic mean of 10.8. Their band comes within 0.02 eV of that edge at the zone-boundary point k = (0.5, 0.5, −0.5), where the gap counts as direct. Their density-of-states mass, with all bands and valleys, is 11.2 mₑ. At the edge's own wavevector, the next band lies 0.02 eV higher. Among the states within 0.1 eV of the edge, that vertical distance falls to zero.", "Holes, whose edge lies at the zone-boundary point k = (0.5, 0.5, −0.5): 15.5 mₑ at 19° from the normal to the bc plane, 30.8 at 19° from c and 3300 along b, with a harmonic mean of 30.8. Their density-of-states mass, with all bands and valleys, is 13.5 mₑ. At the edge's own wavevector, the next band lies 0.04 eV lower. Among the states within 0.1 eV of the edge, that vertical distance falls to zero.", "The remaining notes are on the crystal's structure and ground state.", "The crystal's relaxation moved far from the starting structure.", "Its volume ends 6% smaller than in the measured structure from which it began. The calculation leaves out thermal and zero-point expansion."], "on_the_method": {"known_error": "We have no test on crystals of molecules or on bands as narrow as its electrons' and holes', whose masses depend strongly on the functional, and whose real carriers often hop as small polarons."}}, "run_times": {"this_property": ["r²SCAN+rVV10 single point with band energies, 5 runs (66 atoms, 20 k-points): from 20 s (bands at 2 k-points) to 13 min (bands at 320 k-points) on 16 vCPUs (Intel Xeon), summing to 21 min.", "BoltzTraP2, band interpolation and Boltzmann transport (66 atoms, 4 bands, 100 irreducible k-points): 2 s on 4 vCPUs (Intel Xeon).", "Together these used 5.7 vCPU-hours."]}}